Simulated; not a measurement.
{"formula": "MnPd15Zn4", "space_group": "P4/mmm", "property": "magnetic ground state among collinear orders", "method": {"name": "r²SCAN", "program": "dft", "known_error": "On metals of V to Ni other than oxides and halides in our tests, it told rightly whether a magnet has a net moment or is an antiferromagnet in 82 of 96, made strong magnets' net moments 14% too large on average, and gave moments to 13 of 22 that have no magnetic order. Its competing phases and elements may have used any of our builds. Put on one zero, their energies agreed within 0.13 meV per atom in nine of ten, but about one magnetic run in fifty ended in another state."}, "notes": ["The moments are spins alone, and a site's is that within a sphere whose radius is about 0.4 of its atom's shortest bond.", "A label such as Pd1 counts that element's sites, in the structure's order.", "Moments that are too large can reverse the polarisation's sign, as they do in iron.", "In our tests r²SCAN made most magnetic metals' net moments too large, a few by over half. A weak moment can be several times too large, and even a large one may not be real."], "caution": "Some of these results are doubtful; see the notes after them.", "structure": {"cell": {"a": 3.877, "c": 19.398}, "sites": [["Mn", "1a", 0, 0, 0], ["Pd", "1c", 0.5, 0.5, 0], ["Pd", "2e", 0, 0.5, 0.5], ["Pd", "2h", 0.5, 0.5, 0.2005], ["Pd", "2h", 0.5, 0.5, 0.4004], ["Pd", "4i", 0, 0.5, 0.1012], ["Pd", "4i", 0, 0.5, 0.3008], ["Zn", "2g", 0, 0, 0.2019], ["Zn", "2g", 0, 0, 0.4002]], "relaxed_in": "r²SCAN", "starting_structure": "a calculated one from the Alexandria database"}, "values": {"magnetic_order": "ferromagnetic", "kind_of_order_is_decided_in_this_method": false, "net_moment_μB_per_formula_unit": 5.22, "magnetisation_T": 0.21, "site_moments_μB": {"Mn": 4.14, "Pd1": 0.21, "Pd3": 0.09, "Pd5": 0.14, "Pd6": 0.03}, "spin_polarisation_at_fermi_level_percent": -11, "list_of_orders": [{"order": "parallel spins", "energy_meV_per_magnetic_atom": 0}, {"order": "spins opposed in none of the Mn–Mn pairs at 3.88 Å and all at 19.40 Å", "energy_meV_per_magnetic_atom": 1.0}, {"order": "spins opposed in 1/4 of the Mn–Mn pairs at 3.88 Å and none at 19.40 Å", "energy_meV_per_magnetic_atom": 27}, {"order": "spins opposed in half of the Mn–Mn pairs at 3.88 Å and all at 19.40 Å", "energy_meV_per_magnetic_atom": 64}, {"order": "spins opposed in all of the Mn–Mn pairs at 3.88 Å and all at 19.40 Å", "energy_meV_per_magnetic_atom": 71}]}, "ground_state": {"method": "r²SCAN", "program": "dft", "energy_above_hull_meV_per_atom": 41}, "notes_on_the_results": {"notes": ["By their coarse meshes of k-points, the list's energies can be several meV off.", "The polarisation is averaged over about 0.1 eV, and is negative since it favours the minority spin.", "The magnetic order is undecided, since the lowest states are too close to rank with confidence. One of them has opposed spins and no net moment, and the values are for another.", "This is the lowest state found from seven collinear starts. The list's distances and energies, per Mn, are from rougher runs with fewer k-points, on the structure relaxed from parallel spins. With the full k-points, and relaxed only where that promised a gain, the best other state lies 4.0 meV per Mn higher. The list leaves out further states, from +74 up."]}}